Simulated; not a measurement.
{"formula": "SnV4S8", "space_group": "F-43m", "property": "lattice thermal conductivity", "of": {"temperature_K": 600}, "method": {"name": "the phonons' Boltzmann equation with three-phonon, four-phonon and isotope scattering but none by spins, and wave-like tunnelling between branches, on forces from r²SCAN", "program": "The DFT code, phono3py 4.13 and FourPhonon 1.3, with our own scripts for the force constants", "known_error": "Our test against measurement left out runs that failed such a check."}, "notes": ["The crystal is taken as perfectly ordered, and any mixing of its elements on one kind of site, as in a solid solution, would usually lower the conductivity, and greatly if their masses differ widely.", "An element's sites are numbered in the order in which the structure lists them.", "Wavevectors q are in the reciprocal axes of the conventional cell.", "The values leave out spin–orbit coupling.", "The remaining notes are on the crystal's structure and ground state.", "r²SCAN can choose the wrong magnetic order, or give one to a crystal that really has none."], "caution": "Some of these results are doubtful; see the notes after them.", "values": {"conductivity_W_per_m_K": null}, "structure": {"cell": {"a": 9.986}, "sites": [["Sn", "4a", 0, 0, 0], ["V", "16e", 0.3924, 0.3924, 0.3924], ["S", "16e", 0.1396, 0.1396, 0.1396], ["S", "16e", 0.6236, 0.6236, 0.6236]], "relaxed_in": "r²SCAN", "starting_structure": "a calculated one, made by putting other elements into a structure from the Materials Project or the Crystallography Open Database and relaxing it with the learned potential PET-OMat"}, "ground_state": {"method": "r²SCAN", "program": "dft", "energy_above_hull_meV_per_atom": 12, "magnetic_order": "antiferromagnetic"}, "notes_on_the_results": {"notes": ["The conductivity isn't settled, since the fitted force constants miss the cubic forces by 31.3%, where the limit is 25%. That is a failure of the fit, which in a magnet or a metal can come of the electrons changing their state as the atoms move.", "The solution itself came to 4.74 W/(m K), as a mean over directions. That and the figures below may be far off, and count as no values. The force constants were fitted to the forces in 28 randomly displaced supercells, without the long-range forces of Born charges, for which the crystal's gap in r²SCAN is too narrow.", "The forces are those of the antiferromagnetic state that was calculated, at 0 K. Its spins then have less symmetry than the crystal, so the fit averages the force constants over their domains, and misses the harmonic forces by 12.3%. Heat that the spins carry is left out, and so is their scattering of phonons. That scattering would lower the lattice's part, above all where the spins are disordered. In our test at 300 K, MnF₂, MnO and MnTe, and NiO and Fe₂O₃ with a U, came out at 0.7 to 1.4 times their measured conductivities, but Cr₂O₃ at 3.4 times.", "The heat capacity is 2.10 MJ/(m³ K). In displacements as large as classical thermal motion's, the cubic forces are 24% of the harmonic ones. The strongest bonds set that figure, which says little of a loosely held atom. Over all the modes, most of which carry little heat, the phonons' widths are on average 1.7% of their frequencies. Four-phonon collisions make 5% of the scattering of those that carry the heat.", "Half of the heat is carried by phonons below 55 cm⁻¹, and nine tenths below 110, in a spectrum that reaches 410 and whose widest gap runs from 301 to 330. Half is carried by free paths of over 48 nm, in modes that hold 0.67% of the heat capacity. Half is carried by phonons that are faster than 3.0 km/s, and half by those that live longer than 12 ps. These medians follow whichever modes still carry the heat, so more scattering can raise them.", "By frequency, in steps of 20 cm⁻¹ from zero, the shares of the heat are 8, 32, 14, 19, 14, 4, 1, 1 and 2%, with 4% above 180. By branch, counted from the lowest at each wavevector, the first 6 carry 24, 32, 32, 1, 3 and 1%, and the other 33 together 8%.", "These are the 8 modes with the largest shares of the heat on this mesh of 729 wavevectors, each with its number of equivalent wavevectors, its frequency, speed and lifetime, and their joint share: branch 3 at q = (1/9, 1/9, 1/9), ×8, 36 cm⁻¹, 5.5 km/s, 45 ps, 9.8%; branch 3 at q = (1/3, 1/9, 1/9), ×24, 64 cm⁻¹, 4.9 km/s, 12 ps, 4.4%; branch 3 at q = (2/9, 0, 0), ×6, 38 cm⁻¹, 5.0 km/s, 34 ps, 4.3%; branch 2 at q = (1/3, 1/9, 1/9), ×24, 39 cm⁻¹, 3.0 km/s, 29 ps, 4.2%; branch 2 at q = (1/9, 1/9, 1/9), ×8, 19 cm⁻¹, 2.9 km/s, 66 ps, 4.1%; branch 1 at q = (1/9, 1/9, 1/9), ×8, 19 cm⁻¹, 2.9 km/s, 66 ps, 4.1%; branch 2 at q = (2/9, 2/9, 0), ×12, 35 cm⁻¹, 3.4 km/s, 33 ps, 3.2%; branch 3 at q = (2/9, 2/9, 0), ×12, 56 cm⁻¹, 5.0 km/s, 14 ps, 3.0%. The modes nearest Γ also stand for the longer waves that the mesh misses, so their shares, and those of the lowest frequencies, depend on the mesh.", "It would be 5% higher without four-phonon scattering, 1% higher with one isotope of each element, and 1% lower by relaxation times, which treat every collision as resisting the flow. Tunnelling between modes gives 4% of it, or 0.20 W/(m K), which is left out of the shares of the heat above. Our own correction for the longest sound waves, which phono3py's mesh samples poorly, gives 13% of the conductivity. In grains of 100 nm, whose walls scatter every phonon, it is 3.01 W/(m K), or 64% as much. That includes 0.20 W/(m K) of tunnelling, which was calculated again with the walls' scattering added to the modes' widths. Of the heat in those grains, tunnelling aside, half is carried below 69 cm⁻¹ and nine tenths below 162, and the lowest three branches carry 81%. Tunnelling isn't calculated again for the mean values without four-phonon scattering and with one isotope of each element, but is held at 0.20 W/(m K).", "By the fitted force constants, the lowest optical mode at Γ is 112 cm⁻¹, with 58% of its kinetic energy on Sn, 25% on S (14% on S1 and 11% on S2) and 17% on V; and the lowest mode of the waves that double the cell, at L, is 69 cm⁻¹, moving the atoms mostly across the wavevector, with 43% of its kinetic energy on S (22% on S2 and 21% on S1), 38% on V and 19% on Sn. A mode can be low because its atoms are heavy, so these shares needn't show which atom is held most loosely.", "A separate calculation of its harmonic spectrum, by frozen waves, found no imaginary mode at its own wavevectors.", "The remaining notes are on the crystal's structure and ground state.", "In its magnetic order, a distortion strains the crystal by up to 1.1% and shifts atoms by up to 0.04 Å, which is averaged out in the structure that is given.", "Calculated moments can open a gap as narrow as this crystal's in one that is really a metal, as r²SCAN's do in TaSe₂, though a real gap may also be wider."]}, "run_times": {"this_property": ["Drawing of randomly displaced supercells: 2 s on 4 vCPUs (AMD EPYC).", "r²SCAN single point, 34 runs (spin-polarised): from 71 s (78 atoms, 12 k-points) to 8.8 min (130 atoms, 20 k-points) on 16 vCPUs (AMD EPYC), summing to 2.6 h.", "phono3py and FourPhonon, phonon Boltzmann transport with three-phonon scattering and randomly sampled four-phonon processes, after a fit of force constants to given forces (13 atoms, 729 three-phonon q-points): 63 s on 16 vCPUs (Intel Xeon).", "Together these used 43 vCPU-hours."]}}